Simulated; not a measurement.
{"material": "amorphous Al₀.₇Ti₀.₃O₁.₆₅ on monolayer WSe₂", "family": "amorphous insulators on monolayer channels", "design": {"channel": "WSe2", "host": "Al", "guest": "Ti", "share": 0.3, "nitrogen": 0}, "what": "one cell of amorphous Al₀.₇Ti₀.₃O₁.₆₅", "formula": "Al30Ti13O71", "method": "Quenched from the melt with the learned potential PET-MAD, which also gave the vibrations, and relaxed with its cell in r²SCAN (our DFT code). The gap with vibrations is from one snapshot, so its difference from the gap at rest is noisy. A gap is at Γ. It passes over one filled level for every 20 anions, and up to as many empty ones that are spread over fewer than ten atoms. The optical permittivity is from r²SCAN in VASP.", "check_against_measurements": {"summary": "This method failed its check, against 20 barriers for holes by photoemission on MoS₂ and WS₂ of one or more layers. A change of insulator was 1.31 eV off (root mean square), where 0.5 was allowed and predicting no change gives 1.28. The values were 1.0 eV off, and the worst, one each of TiO₂ and ZnO, 2.5 eV. Three changes of channel on silica were 0.95 eV off, against 0.57. Six conduction edges by internal photoemission were from 0.4 eV too low to 1.4 eV too high. These figures are from before hydrogen was tethered to the anions in the melt. The channel's gap, which the barrier for electrons subtracts, is unchecked, as are the density, the permittivity and the bonds.", "properties": {}}, "caveats": ["By our own rule, a cell is partly crystallised if its cations' strongest Bragg peak is over half a perfect crystal's. Glassy ones have 0.15 to 0.4 of it, and some lie between.", "The hybrid's gaps of these glasses can miss those of real films by about 2 eV either way. Silica's is 9.9 eV against a measured 8.9 (Afanas'ev and Stesmans, 2000)."], "quench_ps": 14.4, "partly_crystallised": false, "density_g_cm3": 3.056, "optical_permittivity_zz": 3.258, "gap_ev": {"r2scan": 4.029, "hse06": 5.347, "dielectric_dependent_pbe0": 6.708, "dielectric_dependent_pbe0_with_vibrations": 6.557}, "cations": {"Al": {"anions_around": 4.433, "median_bond_angstrom": 1.792}, "Ti": {"anions_around": 5.385, "median_bond_angstrom": 1.916}}, "largest_force_left_ev_angstrom": 0.034, "structure_from_learned_potential": {"lattice_angstrom": [[11.197, 0.0, 0.0], [0.0, 11.197, 0.0], [0.0, 0.0, 11.197]], "sites_fractional": [["O", 0.0466, 0.7197, 0.6693], ["O", 0.3816, 0.0656, 0.9196], ["Ti", 0.6159, 0.2539, 0.1189], ["Al", 0.2528, 0.8346, 0.4315], ["Al", 0.9647, 0.2394, 0.4611], ["O", 0.6637, 0.7431, 0.9201], ["O", 0.8945, 0.048, 0.9529], ["Al", 0.7569, 0.7393, 0.5722], ["Al", 0.8021, 0.5726, 0.2255], ["O", 0.3798, 0.7702, 0.5006], ["Al", 0.7768, 0.0299, 0.0603], ["O", 0.8699, 0.635, 0.4996], ["O", 0.6335, 0.7075, 0.476], ["Al", 0.2484, 0.054, 0.2725], ["Al", 0.0626, 0.2227, 0.9106], ["Al", 0.906, 0.8376, 0.1793], ["Ti", 0.963, 0.7549, 0.4135], ["O", 0.8748, 0.4994, 0.1091], ["Al", 0.9255, 0.9874, 0.5985], ["O", 0.1889, 0.9168, 0.552], ["O", 0.1231, 0.07, 0.9561], ["O", 0.2748, 0.1533, 0.1495], ["Ti", 0.1323, 0.2921, 0.2134], ["Al", 0.4862, 0.236, 0.5617], ["O", 0.2156, 0.277, 0.9213], ["O", 0.3454, 0.8717, 0.7246], ["O", 0.9112, 0.3595, 0.5475], ["Al", 0.6791, 0.1406, 0.3719], ["O", 0.8342, 0.163, 0.386], ["Al", 0.2419, 0.4167, 0.8506], ["O", 0.7702, 0.8679, 0.1022], ["O", 0.5969, 0.2585, 0.4469], ["Ti", 0.9866, 0.9387, 0.8667], ["O", 0.3927, 0.4487, 0.8317], ["O", 0.2798, 0.1054, 0.6835], ["Ti", 0.6551, 0.0129, 0.6067], ["Al", 0.1514, 0.8083, 0.0305], ["O", 0.1456, 0.5194, 0.4978], ["O", 0.6685, 0.644, 0.1737], ["O", 0.1063, 0.6772, 0.0993], ["O", 0.1625, 0.5299, 0.9158], ["O", 0.4868, 0.5464, 0.0503], ["O", 0.7627, 0.6474, 0.7136], ["Al", 0.649, 0.77, 0.0769], ["Ti", 0.4912, 0.655, 0.4394], ["O", 0.4474, 0.6949, 0.262], ["O", 0.6719, 0.8556, 0.6566], ["O", 0.7989, 0.0687, 0.6435], ["O", 0.6503, 0.0093, 0.4514], ["O", 0.8822, 0.8328, 0.8199], ["Ti", 0.9363, 0.3492, 0.7277], ["Al", 0.5301, 0.5526, 0.1985], ["O", 0.7844, 0.3204, 0.7486], ["O", 0.0909, 0.0628, 0.246], ["Ti", 0.0504, 0.5524, 0.0248], ["O", 0.3097, 0.9061, 0.298], ["O", 0.9647, 0.3618, 0.9164], ["O", 0.011, 0.2848, 0.3154], ["O", 0.2884, 0.8535, 0.0716], ["Al", 0.0192, 0.0567, 0.0913], ["Al", 0.9444, 0.055, 0.3246], ["O", 0.9906, 0.5115, 0.7144], ["Al", 0.4001, 0.0233, 0.7539], ["O", 0.0241, 0.2188, 0.7571], ["O", 0.2467, 0.678, 0.6927], ["O", 0.0849, 0.4209, 0.1294], ["O", 0.6071, 0.3925, 0.2148], ["O", 0.5063, 0.0944, 0.6365], ["O", 0.6359, 0.0775, 0.021], ["O", 0.2262, 0.4365, 0.6926], ["O", 0.2741, 0.1041, 0.4211], ["O", 0.5211, 0.3323, 0.6807], ["Al", 0.6074, 0.8309, 0.7967], ["Al", 0.6433, 0.6228, 0.8182], ["Al", 0.5018, 0.4374, 0.9428], ["Ti", 0.9231, 0.6681, 0.7745], ["O", 0.3642, 0.3348, 0.5352], ["O", 0.7774, 0.4715, 0.3464], ["Al", 0.3902, 0.8198, 0.1809], ["Ti", 0.1741, 0.8338, 0.7083], ["O", 0.6856, 0.4549, 0.5534], ["Al", 0.5117, 0.9957, 0.9823], ["O", 0.8772, 0.848, 0.5396], ["Al", 0.3939, 0.7196, 0.6604], ["O", 0.4368, 0.5728, 0.5894], ["O", 0.1192, 0.7529, 0.402], ["O", 0.0381, 0.9712, 0.7107], ["Al", 0.6299, 0.4061, 0.3829], ["Ti", 0.1871, 0.094, 0.5546], ["O", 0.0036, 0.0733, 0.4866], ["Al", 0.3931, 0.4372, 0.6662], ["O", 0.8788, 0.0544, 0.1773], ["O", 0.8972, 0.6955, 0.2586], ["O", 0.118, 0.2551, 0.5267], ["O", 0.1278, 0.8343, 0.8733], ["O", 0.0269, 0.2171, 0.0769], ["O", 0.5211, 0.7053, 0.7568], ["O", 0.242, 0.3544, 0.3152], ["Al", 0.6602, 0.3951, 0.6994], ["O", 0.019, 0.8907, 0.0757], ["O", 0.7746, 0.2638, 0.0715], ["O", 0.5429, 0.9623, 0.8287], ["Al", 0.2664, 0.1402, 0.992], ["Al", 0.1329, 0.5679, 0.6496], ["Al", 0.8294, 0.4839, 0.4957], ["O", 0.9334, 0.6269, 0.923], ["O", 0.933, 0.8966, 0.3245], ["O", 0.5194, 0.8672, 0.0875], ["Ti", 0.2144, 0.3777, 0.4737], ["O", 0.6078, 0.144, 0.2366], ["O", 0.5089, 0.2953, 0.006], ["O", 0.6258, 0.4746, 0.8393], ["O", 0.5138, 0.5113, 0.3609], ["Ti", 0.9099, 0.3451, 0.069]]}, "structure_after_r2scan": {"lattice_angstrom": [[11.338, 0.068, 0.1], [0.068, 11.362, 0.341], [0.1, 0.341, 10.841]], "sites_fractional": [["O", 0.0492, 0.7174, 0.6715], ["O", 0.386, 0.0701, 0.9186], ["Ti", 0.6216, 0.261, 0.122], ["Al", 0.2525, 0.8311, 0.4289], ["Al", 0.9626, 0.244, 0.451], ["O", 0.6538, 0.7445, 0.9216], ["O", 0.9055, 0.0522, 0.9454], ["Al", 0.748, 0.7436, 0.5722], ["Al", 0.8165, 0.5792, 0.2216], ["O", 0.3821, 0.768, 0.4941], ["Al", 0.7823, 0.0399, 0.0501], ["O", 0.8654, 0.6385, 0.5039], ["O", 0.6339, 0.7124, 0.4691], ["Al", 0.244, 0.0512, 0.2738], ["Al", 0.0615, 0.2204, 0.9108], ["Al", 0.8985, 0.8517, 0.1838], ["Ti", 0.9642, 0.7544, 0.4199], ["O", 0.9003, 0.4915, 0.1238], ["Al", 0.9172, 0.9823, 0.6038], ["O", 0.1895, 0.9127, 0.5482], ["O", 0.1315, 0.0681, 0.9576], ["O", 0.2713, 0.1589, 0.1503], ["Ti", 0.1519, 0.2961, 0.211], ["Al", 0.4878, 0.2426, 0.5642], ["O", 0.2129, 0.2753, 0.9139], ["O", 0.3504, 0.8654, 0.7247], ["O", 0.908, 0.3555, 0.5446], ["Al", 0.6816, 0.1467, 0.377], ["O", 0.8352, 0.167, 0.3773], ["Al", 0.2358, 0.4172, 0.8477], ["O", 0.7688, 0.8772, 0.0955], ["O", 0.6054, 0.264, 0.452], ["Ti", 0.9887, 0.9337, 0.8674], ["O", 0.3849, 0.4499, 0.8342], ["O", 0.2659, 0.0932, 0.6881], ["Ti", 0.6479, 0.0133, 0.6229], ["Al", 0.1523, 0.8003, 0.0351], ["O", 0.131, 0.5207, 0.4999], ["O", 0.6795, 0.644, 0.1662], ["O", 0.1088, 0.6617, 0.0888], ["O", 0.1443, 0.5347, 0.877], ["O", 0.4896, 0.5483, 0.0481], ["O", 0.756, 0.6495, 0.7183], ["Al", 0.6519, 0.7801, 0.0779], ["Ti", 0.4961, 0.657, 0.4331], ["O", 0.4589, 0.6995, 0.2557], ["O", 0.6565, 0.8515, 0.656], ["O", 0.7928, 0.0584, 0.6576], ["O", 0.6528, 0.0156, 0.4621], ["O", 0.8868, 0.832, 0.8232], ["Ti", 0.9287, 0.3497, 0.7328], ["Al", 0.5433, 0.5541, 0.1946], ["O", 0.7794, 0.3161, 0.7602], ["O", 0.0901, 0.0448, 0.2491], ["Ti", 0.0492, 0.5465, 0.0134], ["O", 0.3145, 0.9095, 0.2934], ["O", 0.9647, 0.3596, 0.9231], ["O", 0.0095, 0.2883, 0.2946], ["O", 0.2894, 0.8396, 0.069], ["Al", 0.0273, 0.0497, 0.0913], ["Al", 0.9432, 0.0525, 0.327], ["O", 0.9756, 0.5115, 0.7066], ["Al", 0.3934, 0.0196, 0.7514], ["O", 0.0209, 0.2223, 0.7558], ["O", 0.2467, 0.6758, 0.6871], ["O", 0.1185, 0.4141, 0.1043], ["O", 0.6209, 0.3953, 0.2143], ["O", 0.4957, 0.0987, 0.636], ["O", 0.644, 0.0904, 0.0097], ["O", 0.2277, 0.4331, 0.6831], ["O", 0.2626, 0.1043, 0.4199], ["O", 0.5208, 0.3319, 0.6865], ["Al", 0.5808, 0.8237, 0.7972], ["Al", 0.6404, 0.6206, 0.8298], ["Al", 0.4936, 0.4387, 0.9461], ["Ti", 0.9154, 0.6696, 0.7692], ["O", 0.3652, 0.3364, 0.5355], ["O", 0.785, 0.4786, 0.3485], ["Al", 0.3953, 0.8254, 0.1771], ["Ti", 0.1781, 0.828, 0.7068], ["O", 0.6883, 0.4564, 0.5577], ["Al", 0.5222, 0.0106, 0.9768], ["O", 0.8737, 0.8433, 0.5542], ["Al", 0.3939, 0.7124, 0.6582], ["O", 0.4387, 0.5712, 0.5874], ["O", 0.1196, 0.758, 0.398], ["O", 0.0397, 0.9725, 0.7055], ["Al", 0.6419, 0.412, 0.3888], ["Ti", 0.1741, 0.0895, 0.5577], ["O", 0.9969, 0.0742, 0.4869], ["Al", 0.3945, 0.4348, 0.664], ["O", 0.8822, 0.043, 0.1741], ["O", 0.9, 0.704, 0.2563], ["O", 0.1124, 0.2542, 0.5212], ["O", 0.1302, 0.8324, 0.874], ["O", 0.0324, 0.209, 0.0791], ["O", 0.5126, 0.6935, 0.7635], ["O", 0.2379, 0.3642, 0.3219], ["Al", 0.6572, 0.3932, 0.7081], ["O", 0.0217, 0.8853, 0.0777], ["O", 0.7847, 0.2599, 0.0805], ["O", 0.5432, 0.9645, 0.8229], ["Al", 0.2674, 0.141, 0.9876], ["Al", 0.1273, 0.5678, 0.6582], ["Al", 0.8329, 0.4881, 0.5022], ["O", 0.921, 0.62, 0.9228], ["O", 0.921, 0.8966, 0.3367], ["O", 0.5237, 0.8799, 0.0857], ["Ti", 0.2078, 0.3831, 0.4877], ["O", 0.6063, 0.1467, 0.2402], ["O", 0.5048, 0.2975, 0.0157], ["O", 0.6211, 0.4722, 0.8445], ["O", 0.5254, 0.5141, 0.3606], ["Ti", 0.9195, 0.3341, 0.0886]]}, "run_times": ["r²SCAN and HSE06 on the channel in our DFT code, 2 runs (3 to 12 atoms): 24 to 45 s each on 16 vCPUs (AMD EPYC, Intel Xeon).", "melt, quench and vibrations of the glass with PET-MAD, 6 runs (114 atoms): 2,612 to 3,048 s each on 4 vCPUs (AMD EPYC).", "r²SCAN relaxation of the glass in our DFT code, 6 runs (114 atoms): 104 to 600 s each on 16 vCPUs (AMD EPYC, Intel Xeon).", "levels of the glass in our DFT code, once with HSE06 and twice with dielectric-dependent PBE0, 6 runs (114 atoms): 201 to 953 s each on 16 vCPUs (AMD EPYC).", "melt and quench of the film with PET-MAD, 16 runs (150 atoms): 995 to 2,243 s each on 4 vCPUs (AMD EPYC, Intel Xeon).", "relaxation of the sheet on the film with PET-MAD and D3, 16 runs (186 atoms): 412 to 1,109 s each on 4 vCPUs (AMD EPYC).", "r²SCAN+rVV10 relaxation of the stack in our DFT code, 16 runs (186 atoms): 77 to 430 s each on 16 vCPUs (AMD EPYC, Intel Xeon)."]}